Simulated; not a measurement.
{"formula": "BaHgBe2F8", "space_group": "C2/m", "property": "effective masses", "method": {"name": "r²SCAN without spin–orbit coupling or phonons, as the bare bands' conductivity masses, averaged over each edge's carriers at 300 K", "program": "The DFT code and BoltzTraP2 26.3.1", "known_error": "We have no test on bands as narrow as its holes', whose masses depend strongly on the functional, and whose real carriers often hop as small polarons, while in our tests the electrons' masses of 12 semiconductors were 8% off HSE06's."}, "notes": ["A carrier's mass is the harmonic mean over directions.", "The distance to the next band is the least at one k-point, among the states within 0.1 eV of the edge.", "Spin–orbit coupling on its heavy atoms can change the masses markedly.", "Values are capped at 50 mₑ. A heavier mass is only rough, and the interpolation's noise can make it far too light.", "Coordinates of k are in the reciprocal axes of the conventional cell.", "The remaining notes are on the crystal's structure and ground state.", "The gap of a halide in r²SCAN is typically 25 to 35% too narrow, by our tests.", "With spin–orbit coupling a gap in r²SCAN is usually too narrow, so it needn't be nearer the real one than the gap without."], "values": {"electron_mass_mₑ": 1.2, "electron_masses_by_direction_mₑ": {"at 2° from c": 1.8, "across that direction": 1.0}, "electron_density_of_states_mass_mₑ": 1.1, "effective_density_of_conduction_states_at_300_K_per_cm3": 3.1e+19, "conduction_bottom_at": "Γ", "distance_to_the_next_conduction_band_eV": 3.38, "hole_mass_mₑ": 13, "hole_masses_by_direction_mₑ": {"along b": 8.1, "normal to the bc plane": 11, "along c": "over 50"}, "hole_density_of_states_mass_mₑ": 20, "effective_density_of_valence_states_at_300_K_per_cm3": 2.2e+21, "valence_top_at": "zone-boundary point k = (0.5, 0.5, −0.5)", "distance_to_the_next_valence_band_eV": 0.26}, "structure": {"cell": {"a": 7.758, "b": 5.361, "c": 8.292, "beta": 94.96}, "sites": [["Ba", "2a", 0, 0, 0], ["Hg", "2c", 0, 0, 0.5], ["Be", "4i", 0.4007, 0, 0.7332], ["F", "4i", 0.2808, 0, 0.575], ["F", "4i", 0.3205, 0, 0.8997], ["F", "8j", -0.0138, 0.2617, 0.2684]], "relaxed_in": "r²SCAN", "starting_structure": "a calculated one from the Alexandria database"}, "ground_state": {"method": "r²SCAN", "program": "dft", "energy_above_hull_meV_per_atom": 51, "magnetic_order": "none"}, "notes_on_the_results": {"notes": ["Holes, whose edge lies at the zone-boundary point k = (0.5, 0.5, −0.5): 8.12 mₑ along b, 10.8 normal to the bc plane and 75 along c, with a harmonic mean of 13.1. Their density-of-states mass, with all bands and valleys, is 20.0 mₑ. At the edge's own wavevector, the next band lies 0.56 eV lower. Among the states within 0.1 eV of the edge, that vertical distance falls to about 0.26 eV."]}, "run_times": {"this_property": ["r²SCAN single point with band energies (12 atoms, 63 k-points, bands at 86 k-points): 25 s on 4 vCPUs (Intel Xeon).", "r²SCAN single point with band energies, 4 runs (12 atoms, 63 k-points): from 6 s (bands at 130 k-points) to 16 s (bands at 320 k-points) on 16 vCPUs (Intel Xeon), summing to 49 s.", "BoltzTraP2, band interpolation and Boltzmann transport (12 atoms, 3 bands, 466 irreducible k-points): 5 s on 4 vCPUs (AMD EPYC).", "Together these used 15 vCPU-minutes."]}}